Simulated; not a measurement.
{"formula": "SnTaO3", "space_group": "C2", "property": "Mössbauer parameters", "of": {"nucleus": "119Sn"}, "method": {"name": "r²SCAN", "program": "dft", "known_error": "In our tests its isomer shifts missed 27 measured ones by 0.12 mm/s on average, and its splittings were typically a quarter off, and too large for tin(II)."}, "notes": ["The parameters are for atoms at rest. Velocities are for the γ ray of 23.87 keV. The splitting has the sign of eQVzz, for the excited level's tabulated quadrupole moment Q of −132 mb (Stone, IAEA, INDC(NDS)-0833, 2021). A site's number counts its element's sites in the structure's order.", "The isomer shift is against CaSnO₃ or SnO₂, from the density at the nucleus by a straight line that is fitted to the measured shifts of 27 sites. How well it ranks similar crystals hasn't been tested.", "Spin–orbit coupling is left out, which can move the gradients at and beside Sn and Ta. In our tests it moved some heavy elements' by next to nothing, and Bi's in Bi₂Se₃ by over half."], "caution": "The crystal's structure or ground state is in some doubt; see the notes after the results.", "structure": {"cell": {"a": 5.303, "b": 9.185, "c": 7.049, "beta": 103.35}, "sites": [["Sn", "2a", 0, 0, 0], ["Sn", "2a", 0, 0.3326, 0], ["Ta", "2b", 0, 0.1632, 0.5], ["Ta", "2b", 0, 0.5016, 0.5], ["O", "4c", 0.0486, 0.3298, 0.3336], ["O", "4c", 0.1436, 0.0267, 0.3299], ["O", "4c", 0.1517, 0.6284, 0.3395]], "relaxed_in": "r²SCAN", "starting_structure": "a calculated one from the Alexandria database"}, "values": {"sites": {"Sn1": {"isomer_shift_mm_per_s": 2.44, "quadrupole_splitting_mm_per_s": -2.05, "Vzz_1e21_V_per_m2": 24.7, "asymmetry": 0.02, "Vzz_axis": "towards a neighbouring O"}, "Sn2": {"isomer_shift_mm_per_s": 2.47, "quadrupole_splitting_mm_per_s": -2.2, "Vzz_1e21_V_per_m2": 26.4, "asymmetry": 0.18, "Vzz_axis": "towards a neighbouring O"}}, "mean_isomer_shift_mm_per_s": 2.45}, "ground_state": {"method": "r²SCAN", "program": "dft", "energy_above_hull_meV_per_atom": 108, "magnetic_order": "none"}, "notes_on_the_results": {"notes": ["By Löwdin's projections, Sn1's valence shell holds 1.49 s and 1.95 p electrons, of which the p orbital along the axis of Vzz holds 0.38 electrons, and the two across it 0.78 each on average; Sn2's valence shell holds 1.50 s and 1.95 p electrons, of which the p orbital along the axis of Vzz holds 0.38 electrons, and the two across it 0.79 each on average. These counts move charge from anions to cations, so they compare only between sites with like neighbours, and to about 0.03 electron. In our tests such counts followed large changes of a gradient, but not always those of about 10%. In a few test crystals an s electron was worth about +3.6 mm/s of shift, and a p electron −0.4.", "The remaining notes are on the crystal's structure and ground state.", "The ground state's bands, in r²SCAN, touch or overlap only slightly, and that functional can close a real gap."]}, "run_times": {"this_property": ["r²SCAN single point with electric field gradients, 2 runs (10 atoms): 22 s (1,152 k-points) and 41 s (2,430 k-points) on 16 vCPUs (AMD EPYC).", "r²SCAN single point (10 atoms, 640 k-points): 17 s on 16 vCPUs (AMD EPYC).", "Together these used 21 vCPU-minutes."]}}